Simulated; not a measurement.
{"formula": "KClO3", "space_group": "P2_1/m", "property": "relaxed structure and ground state", "method": {"name": "vdW-DF-cx", "program": "VASP 6.6.1", "in_general": "The crystal is relaxed with density functional theory in VASP, a plane-wave PAW code, using vdW-DF-cx, a nonlocal van der Waals functional, with spin. DFT starts from a learned potential's guess (PET-MAD or PET-OMat) where that lies near the starting structure, and from the starting structure too where the guess goes far. A few collinear magnetic orders are tried wherever a moment survives, and the relaxation keeps the starting symmetry unless such an order lowers it. All this is at 0 K, for perfectly ordered crystals, without zero-point energy, spin–orbit coupling or a Hubbard U. VASP gives the energies, forces and stresses, and our own optimiser moves the atoms and the cell, with the stress corrected for the finite cutoff."}, "values": {"volume_Å3_per_atom": 17.51, "density_g_per_cm3": 2.32, "formation_energy_eV_per_atom": -0.834, "band_gap_eV": 5.43, "least_direct_gap_eV": 5.43, "magnetic_order": "none"}, "structure": {"cell": {"a": 4.704, "b": 5.609, "c": 7.01, "beta": 108.77}, "sites": [["K", "2e", 0.1468, 0.25, 0.2914], ["Cl", "2e", 0.4499, 0.25, 0.8247], ["O", "2e", 0.7874, 0.25, 0.8818], ["O", "4f", 0.3404, 0.0343, 0.6932]], "relaxed_in": "vdW-DF-cx", "starting_structure": "a measured one from the Crystallography Open Database", "before_relaxation": {"space_group": "P2_1/m", "cell": {"a": 4.63, "b": 5.568, "c": 6.968, "beta": 108.37}, "sites": [["K", "2e", 0.1469, 0.25, 0.2914], ["Cl", "2e", 0.4465, 0.25, 0.8255], ["O", "2e", 0.7844, 0.25, 0.8835], ["O", "4f", 0.3399, 0.0361, 0.6943]]}}, "measured": ["Measured at an unlisted temperature: a = 4.630 Å, b = 5.568 Å, c = 6.968 Å and β = 108.37° (Acta Crystallographica B 37, 913, 1981; COD 2106873). The relaxed volume is 2.7% larger. In the measured cell, the relaxed fractional coordinates put every atom within 0.03 Å of its measured place."], "notes_on_the_results": {"notes": ["Relaxed KClO₃: space group P2_1/m, 10 atoms in the primitive cell, 17.51 Å³ per atom, 2.32 g/cm³", "Neighbours: K has 9 O at 2.82 to 3.11 Å. Cl has 3 O at 1.51 Å. O1 has 1 Cl at 1.51 Å and 3 K (1 at 2.83 and 2 at 3.11 Å). O2 has 1 Cl at 1.51 Å and 3 K (1 at 2.82, 1 at 2.86 and 1 at 2.93 Å).", "Formation energy: −0.834 eV per atom, from bcc K (space group Im-3m), Cl₂ molecules and O₂ molecules.", "Magnetism: no moments survive from a start with parallel spins.", "Band gap (vdW-DF-cx): 5.43 eV, direct, at a point near k = (0.5, 0.28, −0.5). Here k is in the reciprocal axes of the conventional cell."]}, "run_times": {"this_calculation": ["VASP, vdW-DF-cx single point, 2 runs (10 atoms): 44 s (30 k-points, spin-polarised, light settings) and 71 s (120 k-points) on 16 vCPUs (AMD EPYC).", "The learned potential PET-OMat, finite-difference Hessian to precondition DFT's relaxation (10 atoms): 15 s on 4 vCPUs (AMD EPYC).", "VASP, vdW-DF-cx relaxation (10 atoms, 30 k-points, 5 steps): 1.9 min on 16 vCPUs (AMD EPYC).", "VASP, vdW-DF-cx single point with band energies (10 atoms, 48 k-points, bands at 157 k-points): 1.9 min on 16 vCPUs (AMD EPYC).", "Together these used 92 vCPU-minutes."]}}